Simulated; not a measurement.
{"formula": "CsAg2Br2F", "space_group": "P2_1/m", "property": "band gap", "method": {"name": "HSE06, without phonons or spin–orbit coupling, but for the values that name the coupling", "program": "dft", "known_error": "In our tests on 80 compounds of Cu or Ag, HSE06 missed the measured gap by 0.35 eV on average, and was usually too narrow."}, "notes": ["HSE06's band edges were sought on its k-mesh, at points where the ground state's bands lie at or near their edges, and where its own levels pointed to a narrower gap. So a place that symmetry doesn't fix is usually taken from those bands, and is only rough.", "Coordinates of k are in the reciprocal axes of the conventional cell."], "caution": "The crystal's structure or ground state is in some doubt; see the notes after the results.", "structure": {"cell": {"a": 6.961, "b": 6.273, "c": 7.018, "beta": 101.04}, "sites": [["Cs", "2e", 0.1727, 0.25, 0.1617], ["Ag", "4f", 0.3155, 0.5128, 0.6563], ["Br", "2e", 0.6477, 0.25, 0.0192], ["Br", "2e", 0.9918, 0.25, 0.6405], ["F", "2e", 0.4719, 0.25, 0.5001]], "relaxed_in": "r²SCAN+rVV10", "starting_structure": "a calculated one from the Alexandria database"}, "values": {"band_gap_eV": 2.73, "gap_type": "indirect", "valence_top_at": "near k = (0.23, 0, 0.23)", "conduction_bottom_at": "Γ", "least_direct_gap_eV": 2.83, "least_direct_gap_at": "Γ", "band_gap_with_spin_orbit_eV": 2.71}, "ground_state": {"method": "r²SCAN+rVV10", "program": "dft", "energy_above_hull_meV_per_atom": 35, "band_gap_eV": 1.76, "magnetic_order": "none"}, "notes_on_the_results": {"notes": ["The gap with spin–orbit coupling is HSE06's, less the 0.02 eV that the coupling takes from the gap in r²SCAN on this structure.", "The remaining notes are on the crystal's structure and ground state.", "The crystal's relaxation moved far from the starting structure."]}, "run_times": {"this_property": ["HSE06 single point with band energies (12 atoms, 36 k-points, bands at 5 k-points): 26 s on 16 vCPUs (Intel Xeon).", "r²SCAN single point, 2 runs (12 atoms): 9 s (36 k-points) and 29 s (126 k-points) on 4 vCPUs (Intel Xeon).", "r²SCAN single point with band energies (12 atoms, 36 k-points, bands at 89 k-points): 9 s on 16 vCPUs (Intel Xeon).", "r²SCAN single point with band energies (12 atoms, 36 k-points, bands at 15 k-points): 12 s on 4 vCPUs (Intel Xeon).", "r²SCAN+SOC single point with band energies (12 atoms, 36 k-points, with a search for the band edges over many further k-points): 19 s on 16 vCPUs (Intel Xeon).", "Together these used 18 vCPU-minutes.", "Of these, the runs added for a study of the band edges with spin–orbit coupling (methods run: r²SCAN, r²SCAN+SOC) used 11 vCPU-minutes.", "A calculation may also rest on runs that weren't added for it."]}}